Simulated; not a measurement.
{"material": "amorphous B₂Sr₂O₅ on GaN", "family": "amorphous insulators on GaN and silicon carbide", "design": {"channel": "GaN", "host": "Sr", "guest": "B", "share": 0.5, "nitrogen": 0}, "what": "band alignment of amorphous B₂Sr₂O₅ on GaN(0001)", "method": "The line-up is the mean of 10 stacks in r²SCAN, and the insulator's edges are the median of 6 vibrating cells in dielectric-dependent PBE0. All were quenched with the learned potential PET-MAD. The channel's edges are HSE06's, with spin–orbit coupling. The code is our DFT code, but for the channel's lattice and spin–orbit shift and the permittivity, which are VASP's. The interfaces are abrupt, with no interlayer. A stack has a gap if r²SCAN gives it over 0.3 eV at its one k-point. The others are averaged in, and the barriers are unsound if they are the majority. The optical permittivity is from r²SCAN in VASP.", "check_against_measurements": {"summary": "Barriers for holes were compared with 18 photoemission values from three groups, mostly of simple oxides on GaN. A change of insulator within one group's values was 0.63 eV off, against 1.03 eV for predicting no change, but among the metal oxides alone it was hardly better than predicting no change. Barriers for electrons failed the same check (1.6 eV off, no better than no change), and oxynitrides, the interface's own dipole and the other properties are unchecked.", "properties": {"barrier for holes": {"bar": "missed, with an error in a change of 0.63 eV, where 0.5 was allowed and predicting no change gives 1.03", "least_change_taken_as_resolved": "0.65 eV"}}, "failed": {"barrier for electrons": "an error in a change of 1.63 eV, against a bar of 0.50 and 1.60 for predicting no change"}}, "known_limit": "Against 12 measured cases on GaN and SiC, ten of this method's conduction edges were within about 0.8 eV, as often high as low. MgO's was about 3 eV too low, and that of an oxide of Al and Ti 1.5 eV too high. So a change in the barrier for electrons between insulators was no better than predicting none.", "caveats": ["By our own rule, a cell is partly crystallised if its cations' strongest Bragg peak is over half a perfect crystal's. Glassy ones have 0.15 to 0.4 of it, and some lie between.", "The hybrid's gaps of these glasses can miss those of real films by about 2 eV either way. Silica's is 9.9 eV against a measured 8.9 (Afanas'ev and Stesmans, 2000), and MgO's barriers on GaN are 2.3 eV for holes and 0.1 for electrons, against a measured 1.2 and 2.8 (Supardan and colleagues, 2019)."], "percent_of_stacks_with_a_gap": 100.0, "channel_gap_ev": 3.154, "values": {"electron_barrier_ev": 2.398, "hole_barrier_ev": 1.179, "insulator_gap_ev": 6.731, "density_g_cm3": 3.361, "optical_permittivity": 2.553}, "standard_errors_of_sampling": {"electron_barrier_ev": 0.142, "hole_barrier_ev": 0.148, "insulator_gap_ev": 0.063, "density_g_cm3": 0.054, "optical_permittivity": 0.02}, "partly_crystallised_but_counted_with_the_rest": {"stacks": "0 of 10", "cells_of_the_glass": "0 of 6"}, "definitions": "The barrier for holes is the channel's valence edge less the insulator's, and that for electrons is the insulator's conduction edge less the channel's. By our own rule, the glass's valence edge passes over one filled level for every 20 anions, which in oxides usually puts it 0.2 to 0.7 eV under the highest, and with nitrogen can put it further. Its conduction edge passes over up to as many empty levels that are spread over fewer than ten atoms.", "run_times": ["r²SCAN and HSE06 on the channel's crystal in our DFT code (4 atoms): 11 s on 16 vCPUs (Intel Xeon).", "melt, quench and vibrations of the glass with PET-MAD, 6 runs (117 atoms): 2,378 to 2,568 s each on 4 vCPUs (AMD EPYC).", "r²SCAN relaxation of the glass in our DFT code, 6 runs (117 atoms): 240 to 799 s each on 16 vCPUs (AMD EPYC, Intel Xeon).", "levels of the glass in our DFT code, once with HSE06 and twice with dielectric-dependent PBE0, 6 runs (117 atoms): 255 to 711 s each on 16 vCPUs (AMD EPYC, Intel Xeon).", "melt and quench of the insulator on the channel with PET-MAD, 10 runs (294 atoms): 847 to 1,697 s each on 16 vCPUs (AMD EPYC, Intel Xeon).", "r²SCAN relaxation of the stack in our DFT code, 10 runs (384 atoms): 709 to 1,377 s each on 16 vCPUs (Intel Xeon)."]}